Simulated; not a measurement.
{"property": "binding of a point defect to a dislocation", "host": "Si", "host_structure": "diamond-cubic", "dislocation": "90° Shockley partial", "burgers_vector": "1/6⟨112⟩, 2.22 Å long", "line": "⟨110⟩", "glide_plane": "{111}", "form": "glide set, with the double-period reconstruction", "defect": "interstitial Mo", "series": ["Interstitials at the 90° Shockley partial (double period) in Si, by defect", "Interstitial Mo at the dislocations of Si, by dislocation", "Interstitial Mo at the 90° Shockley partial (double period) in diamond-cubic elements, by host"], "definition": "The defect's energy in the perfect crystal less that at its best place found at the core, each over the same cell without it, so that a positive value means attraction. The defect is defined by the atoms added and removed, and may take any shape. The main value has the Fermi level at the middle of each method's own gap, and on each side the charge that HSE06 makes stable there, among those found. The cores' own bands keep their filling.", "cell": "A periodic cell of 576 atoms, 15.4 Å long along the line, has two straight dislocations of opposite sign, joined by a ribbon of intrinsic stacking fault. Each lies 19 Å from the nearest other, and the cell was strained to cancel its mean stress, except along the line. One dislocation takes the defect.", "method": "Plane-wave PAW DFT in our DFT code, at 0 K, with no vibrations or spin–orbit coupling. Every run has a cutoff of 330 eV (the middle of its fade, and below the program's default for many elements) and Gaussian smearing of 0.01 eV. r²SCAN relaxed the structures, at its own lattice. The values in HSE06 and a dielectric-dependent r²SCAN hybrid (8.5% exact exchange, which is 1/ε∞ in r²SCAN) are single points on those. Each supercell's energy follows our DFT code's search for lower electronic states, magnetic ones included. The reference is a perfect supercell of 576 atoms with the same length along the line. Forces are under 0.02 eV/Å, at the k-point (¼, ¼, ¼). Charged cells have Kumagai and Oba's correction, with r²SCAN's static permittivity (a mean of 11.7), and the two cells are aligned by the potential at the atoms farthest from the cores. A charge counts only where our own test finds its carriers bound to the defect, and not spread through the cell or along a core. A carrier that only a hybrid's own relaxation would trap is missed.", "search": "At the core the learned potential PET-MAD made 96 relaxations, from unlike hollows and other places and from random leaps. At each charge of the main search another learned potential relaxed 76 starts. In 104 more in all, the interstitial had changed places with a near atom. DFT relaxed 11 structures: the lowest of those, and at other charges its own lowest. The perfect crystal was searched likewise, with 2 in DFT.", "known_errors": "This kind of calculation missed its small check against measurements. In Si, r²SCAN binds neutral O 44% and neutral B 90% more strongly than measured, and neutral Au 53% more weakly, though measurements average over sites. A weaker check of sites, mostly against images of nitride alloys, passed with 9 of 10: in eight cases in GaN, AlN and diamond (four from one experiment) r²SCAN puts the solute on the observed side of the core, as its size alone would, and in GaN it picks the dislocation that gathers more Al, but not the one that gathers more Mg. Binding energies in other hosts, and the charge levels, are unchecked. In 15 repeats, a cell with 1.8 times the atoms changed r²SCAN's binding by 0.025 eV (3%) on average, and by up to 0.08 eV (20%) for a charged dopant in GaAs. In 5, a longer line changed it by 0.016 eV (1%) on average. In 29 random cases, two searches from different seeds, one twice as wide and neither with exchanges of atoms, gave main values within 0.05 eV in 25. For a vacancy and an interstitial in SiC they differed by 0.6 and 0.7 eV (19 and 66%). In 6 cases the energy at some charge differed by over 0.1 eV, so the other charges and the levels are less sure. On 67 bindings in 14 semiconductors, r²SCAN in VASP differed by 0.024 eV (2%) on average, and at most by 0.18 eV (43%), for Cu in InP. That leaves out five in which VASP ended in another spin state, and those in which it gave no value. In 58 tests of r²SCAN, PBEsol and RPBE on small cells, these settings gave forces within 0.5% of those at 600 eV with the default cores.", "charge": {"at_the_core": 0, "in_the_perfect_crystal": 0}, "binding_energy_eV": {"r²SCAN": 0.39, "HSE06": 0.37, "dielectric-dependent r²SCAN hybrid": 0.37}, "agreement": "All find attraction. They span 0.02 eV, or 5% of their mean size.", "by_charge": {"+2": {"r²SCAN at the core": "leaves holes in a band", "r²SCAN in the perfect crystal": "not calculated"}, "+1": {"r²SCAN at the core": "10 Si at 2.48–2.88 Å, 1.0 μB", "r²SCAN in the perfect crystal": "10 Si at 2.44–2.79 Å, 1.0 μB", "binding_eV": {"r²SCAN": 0.4, "HSE06": 0.37}}, "0": {"r²SCAN at the core": "10 Si at 2.45–2.88 Å, 0.0 μB", "r²SCAN in the perfect crystal": "10 Si at 2.44–2.75 Å, 0.0 μB", "binding_eV": {"r²SCAN": 0.39, "HSE06": 0.37}}, "−1": {"r²SCAN at the core": "leaves electrons in a band", "r²SCAN in the perfect crystal": "not calculated"}, "−2": {"r²SCAN at the core": "leaves electrons in a band", "r²SCAN in the perfect crystal": "not calculated"}}, "charge_levels": {"about": "Transitions between the charges that count, in eV above the perfect crystal's valence edge, so with no shallow, hydrogen-like ones. HSE06 has only the charges that r²SCAN makes stable, or nearly so, in or near its gap, at the core or in the crystal. The core's are given only within the window in which the clean core stays neutral, as judged by the clean array's bands and by opening a bond to trap two carriers.", "r²SCAN": {"crystal's_gap": 0.77, "in_the_perfect_crystal": {"+1/0": 0.08}, "window": [0.07, 0.59], "at_the_core": "none found", "binding_eV_with_the_Fermi_level_at_the_window's_ends": [0.4, 0.39]}, "HSE06": {"crystal's_gap": 1.15, "in_the_perfect_crystal": {"+1/0": 0.31}, "window": [0.09, 0.97], "at_the_core": {"+1/0": 0.31}, "binding_eV_with_the_Fermi_level_at_the_window's_ends": [0.37, 0.37]}}, "by_place": {"about": "r²SCAN's binding at each unlike place that it relaxed, with the charge +1 there and in the perfect crystal.", "columns": ["x from the core's middle (Å)", "y", "the clean site's volume (% over the crystal's)", "nearest atoms", "binding (eV)"], "rows": [[-1.3, 1.2, 3.1, "10 Si at 2.48–2.88 Å", 0.4], [0.0, -5.1, -3.7, "10 Si at 2.40–2.76 Å", 0.1], [0.0, 5.2, 4.3, "10 Si at 2.43–2.84 Å", 0.07], [-2.5, 2.0, 3.9, "9 Si at 2.37–2.88 Å", -0.13]]}, "structures_in_r²SCAN": {"about": "Of the main states. Atoms are given in Å from the guest, with z along the line, and at the core y normal to {111}. The crystal's nearest neighbours are 2.36 Å apart. An interstitial's clean site is the six nearest atoms of the clean cell. A Löwdin charge depends on its basis, and suits only a comparison of the two places.", "clean_core": {"period_ang": 7.7, "in_7.70_ang_of_line": {"rings_of_3_4_5_or_7_atoms": {"5": 4, "7": 8}, "atoms_without_their_four_usual_neighbours": {}}, "shortest_and_longest_bonds_ang": {"Si–Si": [2.31, 2.46]}, "least_and_greatest_bond_angle_deg": [94, 134]}, "at_the_core": {"ang_from_the_core's_middle": 1.8, "side": "away from the extra half-plane (stretched)", "clean_site's_Voronoi_volume_percent_over_the_crystal's": 3.1, "electron's_potential_energy_at_the_clean_site_over_the_far_atoms'_eV": -0.17, "nearest_atoms": "10 Si at 2.45–2.88 Å", "host_atoms_that_moved_over_0.3_bonds": 0, "Lowdin_charge_e": 0.18, "moment_added_to_the_cell_muB": 0.0, "atoms": ["Mo 0.00 0.00 0.00", "Si 0.17 2.44 0.05", "Si -2.46 -0.62 -0.05", "Si 1.89 -0.70 -1.57", "Si 0.69 -0.76 2.40", "Si 1.92 -1.72 0.74", "Si -2.20 1.71 0.00", "Si -1.16 -1.49 -2.08", "Si 1.37 1.62 -1.88", "Si 1.31 1.57 2.00", "Si -1.54 -1.49 1.91", "Si 0.88 -1.68 -3.40", "Si 1.44 -3.94 0.17"]}, "in_the_perfect_crystal": {"nearest_atoms": "10 Si at 2.44–2.75 Å", "host_atoms_that_moved_over_0.3_bonds": 0, "Lowdin_charge_e": 0.1, "moment_added_to_the_cell_muB": 0.0, "relaxation_volume_from_the_cell's_pressure_ang3": 3.0, "atoms": ["Mo 0.00 0.00 0.00", "Si 1.15 -0.81 1.99", "Si 1.15 -0.81 -1.99", "Si -2.30 -0.81 0.00", "Si 0.00 2.44 0.00", "Si 2.24 -1.59 0.00", "Si -1.12 -1.59 1.94", "Si -2.24 1.59 0.00", "Si -1.12 -1.59 -1.94", "Si 1.12 1.59 1.94", "Si 1.12 1.59 -1.94"]}}, "run_times": ["r²SCAN relaxation of the host alone in the dipole's cell, with a search for lower electronic states, in our DFT code (576 atoms): 339 s on 32 vCPUs (AMD EPYC).", "a search of a defect's sites and shapes, with the learned potential PET-MAD, 2 runs (576 atoms): 209 to 506 s each on 16 vCPUs (AMD EPYC, Intel Xeon).", "r²SCAN relaxation of the defect in the dipole's cell, with a search for lower electronic states, in our DFT code, 10 runs (577 atoms): 868 to 3,152 s each on 32 vCPUs (AMD EPYC).", "relaxations with a learned potential, and not DFT, 13 runs (577 atoms): 3 to 17 s each on one shared H100.", "r²SCAN relaxation of the defect in the dipole's cell, with a search for lower electronic states, in our DFT code (577 atoms): 53 s on one H100.", "HSE06 single point of the defect in the dipole's cell, with a search for lower electronic states, in our DFT code, 2 runs (577 atoms): 87 to 92 s each on one H200.", "HSE06 single point of the host alone in the dipole's cell, with a search for lower electronic states, in our DFT code (576 atoms): 44 s on one H200.", "r²SCAN relaxation of carriers that the clean core traps, in the dipole's cell, with a search for lower electronic states, in our DFT code, 2 runs (576 atoms): 328 to 339 s each on 32 vCPUs (AMD EPYC).", "dielectric-dependent r²SCAN hybrid single point of the defect in the dipole's cell, with a search for lower electronic states, in our DFT code (577 atoms): 113 s on one H200.", "dielectric-dependent r²SCAN hybrid single point of the host alone in the dipole's cell, with a search for lower electronic states, in our DFT code (576 atoms): 54 s on one H200.", "r²SCAN relaxation of the host alone in the perfect supercell, with a search for lower electronic states, in our DFT code (576 atoms): 321 s on 32 vCPUs (AMD EPYC).", "r²SCAN relaxation of the defect in the perfect supercell, with a search for lower electronic states, in our DFT code, 2 runs (577 atoms): 940 to 1,292 s each on 32 vCPUs (AMD EPYC).", "HSE06 single point of the defect in the perfect supercell, with a search for lower electronic states, in our DFT code, 2 runs (577 atoms): 57 to 118 s each on one H200.", "HSE06 single point of the host alone in the perfect supercell, with a search for lower electronic states, in our DFT code (576 atoms): 47 s on one H100.", "dielectric-dependent r²SCAN hybrid single point of the defect in the perfect supercell, with a search for lower electronic states, in our DFT code (577 atoms): 160 s on one H200.", "dielectric-dependent r²SCAN hybrid single point of the host alone in the perfect supercell, with a search for lower electronic states, in our DFT code (576 atoms): 56 s on one H200."]}